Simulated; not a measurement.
{"formula": "La3Au7Ge4", "space_group": "C2/m", "property": "Mössbauer parameters", "of": {"nucleus": "197Au"}, "method": {"name": "r²SCAN", "program": "dft", "known_error": "Those of linear gold(I) were 11 to 38% too small, and those of square-planar gold(III) up to 1.9 mm/s off, most of all where the measured one is near zero."}, "notes": ["Spin–orbit coupling is left out, which can move the gradients at and beside Au. In our tests it moved some heavy elements' by next to nothing, and Bi's in Bi₂Se₃ by over half.", "The line was fitted to shifts from −1.47 to +2.45 mm/s, so one outside that range may be further off."], "structure": {"cell": {"a": 16.578, "b": 4.475, "c": 9.754, "beta": 125.68}, "sites": [["La", "2a", 0, 0, 0], ["La", "4i", 0.3099, 0, 0.3082], ["Au", "2c", 0, 0, 0.5], ["Au", "4i", 0.1465, 0, 0.4084], ["Au", "4i", 0.3338, 0, 0.974], ["Au", "4i", 0.4906, 0, 0.6978], ["Ge", "4i", 0.1306, 0, 0.8481], ["Ge", "4i", 0.3318, 0, 0.7073]], "relaxed_in": "r²SCAN", "starting_structure": "a calculated one from the Alexandria database"}, "values": {"sites": {"Au1": {"isomer_shift_mm_per_s": null, "quadrupole_splitting_mm_per_s": -0.7, "Vzz_1e21_V_per_m2": -6.5, "asymmetry": 0.36, "Vzz_axis": "at 19° to its shortest bond (to Ge)"}, "Au2": {"isomer_shift_mm_per_s": null, "quadrupole_splitting_mm_per_s": 1.3, "Vzz_1e21_V_per_m2": 12.2, "asymmetry": 0.19, "Vzz_axis": "at 71° to its shortest bond (to Ge)"}, "Au3": {"isomer_shift_mm_per_s": null, "quadrupole_splitting_mm_per_s": 1.2, "Vzz_1e21_V_per_m2": 10.5, "asymmetry": 0.7, "Vzz_axis": "towards a neighbouring Ge"}, "Au4": {"isomer_shift_mm_per_s": null, "quadrupole_splitting_mm_per_s": 0.79, "Vzz_1e21_V_per_m2": 7.07, "asymmetry": 0.54, "Vzz_axis": "at 59° to its shortest bond (to Ge)"}}}, "ground_state": {"method": "r²SCAN", "program": "dft", "energy_above_hull_meV_per_atom": 30, "magnetic_order": "none"}, "notes_on_the_results": {"notes": ["The parameters are for atoms at rest. Velocities are for the γ ray of 77.3 keV. The splitting has the sign of eQVzz, for the ground level's tabulated quadrupole moment Q of +547 mb (Stone, IAEA, INDC(NDS)-0833, 2021). A site's number counts its element's sites in the structure's order.", "At Au1 the isomer shift comes out as +1.83 mm/s.", "At Au2 the isomer shift comes out as +2.64 mm/s.", "At Au3 the isomer shift comes out as +3.15 mm/s.", "At Au4 the isomer shift comes out as +1.41 mm/s.", "By Löwdin's projections in the DFT code, Au2's d orbitals hold 9.60 electrons, and dxy + dx²−y² − (dxz + dyz)/2 − dz² is −0.04, with z along the axis of Vzz; Au3's d orbitals hold 9.57 electrons, and dxy + dx²−y² − (dxz + dyz)/2 − dz² is −0.04, with z along the axis of Vzz; Au4's d orbitals hold 9.65 electrons, and dxy + dx²−y² − (dxz + dyz)/2 − dz² is −0.01, with z along the axis of Vzz. These counts move charge from anions to cations, so they compare only between sites with like neighbours, and to about 0.03 electron. A positive imbalance makes Vzz more positive, but uneven p orbitals, which aren't counted, often outweigh it.", "The isomer shift is against a source in Pt, from the density at the nucleus by a straight line that is fitted to the measured shifts of 12 sites. It misses those by nearly a fifth of their range, so the shift isn't given as a value."]}, "run_times": {"this_property": ["r²SCAN single point with electric field gradients (14 atoms, 675 k-points): 81 s on 16 vCPUs (Intel Xeon).", "r²SCAN single point with electric field gradients on a coarser k-mesh as a check (14 atoms, 324 k-points): 71 s on 4 vCPUs (Intel Xeon).", "r²SCAN single point (14 atoms, 324 k-points): 29 s on 16 vCPUs (AMD EPYC).", "Together these used 34 vCPU-minutes."]}}